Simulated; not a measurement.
{"formula": "BaZn3", "space_group": "Pmmn", "property": "electric field gradients and quadrupole couplings", "method": {"name": "r²SCAN", "program": "dft", "known_error": "In our tests on 74 crystals, 83 quadrupole couplings of various elements lay typically 10% from the measured ones, and within 25% four times in five, though small ones can be far off."}, "notes": ["The gradients are for atoms at rest. Vzz is the tensor's principal value of largest size. A coupling is the size of eQVzz/h, for the isotope's tabulated quadrupole moment Q (Stone, IAEA, INDC(NDS)-0833, 2021). A site's number counts its element's sites in the structure's order."], "caution": "Some of these results are doubtful; see the notes after them.", "values": {"sites": {"Ba": {"Vzz_1e21_V_per_m2": -8.01, "asymmetry": 0.65, "isotope": "137Ba", "quadrupole_coupling_size_MHz": 45.7, "highest_NQR_line_MHz": 24.4}, "Zn1": {"Vzz_1e21_V_per_m2": 2.41, "asymmetry": 0.3, "Vzz_axis": "along c", "isotope": "67Zn", "quadrupole_coupling_size_MHz": 7.11, "highest_NQR_line_MHz": 2.1}, "Zn2": {"Vzz_1e21_V_per_m2": 5.43, "asymmetry": 0.42, "Vzz_axis": "at 86° to its shortest bond (to Zn)", "isotope": "67Zn", "quadrupole_coupling_size_MHz": 16.0, "highest_NQR_line_MHz": 4.66}}}, "structure": {"origin_choice": 2, "cell": {"a": 4.339, "b": 7.035, "c": 6.381}, "sites": [["Ba", "2a", 0.25, 0.25, 0.1009], ["Zn", "2b", 0.25, 0.75, 0.3596], ["Zn", "4e", 0.25, 0.0545, 0.5966]], "relaxed_in": "r²SCAN", "starting_structure": "a calculated one from the Open Quantum Materials Database"}, "ground_state": {"method": "r²SCAN", "program": "dft", "energy_above_hull_meV_per_atom": 20, "magnetic_order": "none"}, "notes_on_the_results": {"notes": ["At Ba, a coarser mesh of k-points may change the gradient by up to a quarter, or by 0.04 × 10²¹ V/m² where it is small.", "The remaining notes are on the crystal's structure and ground state.", "Learned potentials relaxed some other structures of this formula and put them higher, and DFT didn't calculate them, so one may still be lower."]}, "run_times": {"this_property": ["r²SCAN single point with electric field gradients, 2 runs (8 atoms): 14 s (980 k-points) and 18 s (2,016 k-points) on 16 vCPUs."]}}